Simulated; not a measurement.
{"formula": "Ta5Se2", "space_group": "I4/mmm", "property": "electron–phonon coupling and superconductivity", "method": {"name": "Harmonic phonons and their coupling to the electrons by linear response in r²SCAN, without spin–orbit coupling, and then the isotropic Eliashberg equations, with an assumed μ* of 0.13, the conventional value (arXiv:cond-mat/9604124), which we take at the phonons' root mean square energy", "program": "dft", "known_error": "In our tests on 39 superconductors it gave 0.3 to 5.5 times the measured transition temperature, and typically 1.3 times, on 20 its λ was typically 1.5 times the value inferred from experiment, and a few metals that hardly superconduct, or don't, got transitions of up to 12 K."}, "notes": ["The mesh of phonons stands for a supercell 17 Å wide. The electrons' smearing of 0.4 eV, with which the phonons were calculated, can hide a weak charge-density wave. For the sums over the Fermi surface, the phonons and their coupling were interpolated onto a much denser mesh.", "Spin–orbit coupling is left out, which may matter with Ta.", "Our own script gets the gap at 0 K, which is Δ and not 2Δ, from the isotropic transition by Mitrović's fit, the coherence length from that gap, and the penetration depth from λ and the plasma energy, as means over directions for a crystal without defects."], "caution": "Some of these results are doubtful; see the notes after them.", "values": {"electron_phonon_coupling_lambda": 0.87, "lambda_by_the_element_that_moves": {"Ta": 0.68, "Se": 0.18}, "three_lowest_branches_share_of_lambda_percent": 40, "most_strongly_coupled_share_of_the_zone_that_gives_half_of_lambda_percent": 29, "superconducting_temperature_K": 5.6, "superconducting_temperature_at_other_mu_star_K": {"0.10": 7.0, "0.16": 4.3}, "superconducting_temperature_anisotropic_K": 7.1, "superconducting_temperature_by_mcmillans_formula_K": 5.9, "superconducting_temperature_by_allen_and_dynes_formula_K": 6.1, "superconducting_gap_meV": 0.9, "gap_spread_percent": 100, "london_penetration_depth_nm": 75, "coherence_length_nm": 46, "sommerfeld_coefficient_with_phonon_enhancement_mJ_per_K2_per_mol_of_formula_units": 21, "states_of_both_spins_at_fermi_level_per_eV_per_atom": 0.69, "plasma_energy_eV": 3.6, "root_mean_square_fermi_speed_1e6_m_per_s": 0.37, "coupling_weighted_logarithmic_mean_phonon_energy_meV": 11, "coupling_weighted_root_mean_square_phonon_energy_meV": 14, "lambda_times_mean_square_phonon_energy_meV2": 160, "phonon_energy_below_which_half_of_lambda_lies_meV": 11, "highest_phonon_energy_meV": 26}, "structure": {"cell": {"a": 3.353, "c": 23.38}, "sites": [["Ta", "2a", 0, 0, 0], ["Ta", "4e", 0, 0, 0.1377], ["Ta", "4e", 0, 0, 0.4317], ["Se", "4e", 0, 0, 0.3098]], "relaxed_in": "r²SCAN+rVV10", "starting_structure": "a calculated one, made by putting other elements into a structure from the Materials Project or the Crystallography Open Database and relaxing it with the learned potential PET-OMat"}, "ground_state": {"method": "r²SCAN+rVV10", "program": "dft", "energy_above_hull_meV_per_atom": 0, "magnetic_order": "none"}, "notes_on_the_results": {"notes": ["The values aren't for the structure given, but for the one to which it relaxes again in r²SCAN without dispersion forces, where its volume is 3.1% larger and its cell's proportions change by 2%.", "The density of states is averaged over much less than 0.1 eV, and a mean over that range differs from it.", "The anisotropic transition temperature is from equations that let the gap vary over the Fermi surface, and follow the density of states away from the Fermi level. At a quarter of that temperature, the middle 90% of the states at the Fermi level have gaps of 0.31 to 1.36 meV, a spread of 104% of their mean.", "With an eighth of the points on the mesh for the Fermi surface, λ comes out 2% lower, and the transition 0.1 K lower. The full mesh's density of states is within 3% of the converged one. The phonons' own mesh wasn't refined. The phonons were calculated directly at none of the wavevectors that would double the primitive cell, so an instability there could be missed.", "A run warned that the anisotropic equations gave gaps of both signs. An assumed μ* can then stand for too little repulsion, so their transition temperature may be too high."]}, "run_times": {"this_property": ["r²SCAN single point (7 atoms, 81 k-points): 5 s on 4 vCPUs (Intel Xeon 6975P-C).", "r²SCAN relaxation (7 atoms, 288 k-points, 7 steps): 27 s on 4 vCPUs (Intel Xeon 6975P-C).", "r²SCAN relaxation (7 atoms, 675 k-points, 5 steps): 11 s on 16 vCPUs (AMD EPYC).", "r²SCAN DFPT electron–phonon coupling with its ground state, Boltzmann resistivity and Eliashberg equations (7 atoms, 200 k-points, 25-point q-mesh, 5,400-point fine k- and q-mesh): 15 min on 60 vCPUs (AMD EPYC).", "Together these used 15 vCPU-hours."]}}